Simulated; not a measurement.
{"formula": "SrTcBr6", "space_group": "C2/m", "property": "refractive index and optical absorption", "method": {"name": "r²SCAN+rVV10 by independent particles, moved to HSE06's gap, without excitons, local fields, phonons or spin–orbit coupling", "program": "dft", "known_error": "We have no test on magnets, and in our tests on 54 other crystals with direct gaps over 1.2 eV, it missed the refractive index measured below the gap by 3% on average."}, "notes": ["In a magnet one shift for all transitions is crude, and those within an ion's own shell, which colour many such crystals, are missing. Local fields would lower the index and the absorption most for light polarised perpendicular to its layers. In our tests on four layered semiconductors, that index less the one within the layers was 0.2 to 0.6 too high, so a large birefringence may be half the real one, and a small one many times too small or of the wrong sign.", "The onsets share the error of HSE06's gap. In our one test on a magnet of a 4d or 5d metal HSE06's gap was about 2 eV wider than the measured one, and in 44 magnetic insulators of 3d metals it missed by 0.7 eV on average.", "The remaining notes are on the crystal's structure and ground state.", "Without a U, the gap in r²SCAN+rVV10 of a compound with moments on an open d shell can be several times too narrow.", "r²SCAN+rVV10 can choose the wrong magnetic order, or give one to a crystal that really has none."], "values": {"refractive_index_at_long_wavelengths": 2.14, "electronic_permittivity": 4.58, "refractive_index_at_589_nm": 2.33, "refractive_index_at_589_nm_by_polarisation": {"at 37° from c": 2.3, "along b": 2.33, "at 21° from a": 2.37}, "birefringence_at_long_wavelengths": 0.023, "birefringence_at_589_nm": 0.062, "abbe_number": null, "onset_of_direct_absorption_at_1_per_μm_eV": 2.66, "onset_above_band_gap_eV": 0.16, "onset_of_direct_absorption_at_10_per_μm_eV": 2.79, "direct_absorption_at_589_nm_per_μm": 0, "efficiency_of_an_ideal_solar_cell_0.5_μm_thick_by_direct_absorption_percent": 9.2}, "structure": {"cell": {"a": 7.127, "b": 11.078, "c": 6.644, "beta": 105.92}, "sites": [["Sr", "2a", 0, 0, 0], ["Tc", "2d", 0, 0.5, 0.5], ["Br", "4i", 0.2455, 0, 0.6934], ["Br", "8j", 0.1837, 0.3356, 0.738]], "relaxed_in": "r²SCAN+rVV10", "starting_structure": "a calculated one from the Alexandria database"}, "ground_state": {"method": "r²SCAN+rVV10", "program": "dft", "energy_above_hull_meV_per_atom": 62, "magnetic_order": "antiferromagnetic"}, "notes_on_the_results": {"notes": ["Every transition is moved up by 0.88 eV, which makes the least direct gap 2.56 eV, as in HSE06. The band gap in HSE06 is 2.50 eV, and without phonons nothing is absorbed between the two.", "The transition across r²SCAN+rVV10's least direct gap is forbidden or nearly so: its Kane energy 2|p|²/m is under 0.01 eV. The first transition at that point whose mean Kane energy is 1 eV or more lies 1.86 eV higher.", "The polarisations' onsets lie close together: their spread, from where one reaches 1 per μm to where all do, is 0.07 eV.", "Up to 10 eV, the mean ε₂, smoothed by 0.1 eV, has peaks of 4.1 at 3.8 eV, 3.4 at 6.0 eV, 3.4 at 6.7 eV and 3.7 at 9.5 eV.", "The mean index rises by 0.2830 from 656 to 486 nm, for an Abbe number of 4.7, which doesn't count, since the crystal absorbs at or near those wavelengths.", "Sunlight (AM1.5G) offers 6.3 mA/cm² above the band gap of 2.50 eV, of which a film 500 nm thick on a mirror, with no reflection at its front, absorbs 4.6 by direct transitions. With only the radiative loss of a perfect absorber with that gap, a film's efficiency would be 9.2%."]}, "run_times": {"this_property": ["HSE06 single point with band energies (16 atoms, 18 k-points, bands at 5 k-points, spin-polarised): 74 s on 16 vCPUs (Intel Xeon).", "r²SCAN+rVV10 single point with independent-particle optics (16 atoms, 96 k-points, 48-point k-mesh for the optics, 175 bands, k·p interpolation between the k-points, spin-polarised): 2.3 min on 16 vCPUs (Intel Xeon).", "r²SCAN+rVV10 single point with independent-particle optics (16 atoms, 96 k-points, 1 k-point for the optics, 51 empty bands, spin-polarised): 59 s on 16 vCPUs (Intel Xeon).", "Together these used 72 vCPU-minutes."]}}